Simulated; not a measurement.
{"material": "amorphous SiO₂/largely crystalline HfO₂ with an oxide layer of 75% Dy and 25% Sn", "family": "dipole layers between amorphous silica and largely crystalline hafnia", "design": {"dopant": "Dy", "codopant": "Sn", "share": 25}, "added_cations_1e14_per_cm2": {"Dy": 5.44, "Sn": 1.81}, "method": "Learned potentials made this structure. NEP89 quenched the two films, and PET-MAD relaxed them, and then, with every mass set to 25 u, melted the middle of the stack at 5000 K, held it at 3200 K for 4.5 ps, cooled it to 1400 K in 9 ps and then to 100 K, and relaxed it. r²SCAN in our DFT code at 500 eV (PAW, Γ point, dipole correction) then relaxed it for up to 12 steps, towards 0.12 eV/Å. Atoms tagged 0 stayed where the potentials put them, and those tagged 2 moved as one body. The undoped stacks' and crystalline oxides' values were calculated beforehand in our DFT code, with the same PAW files. A threshold shift is the vacuum step of a blank, which is the same stack with a layer of HfO₂, less this stack's. The learned potential is poor for open 4f shells, so it melted Y in place of Dy, and only the DFT relaxation tells the two apart. There Dy is trivalent, with its 4f electrons held in the core, so their levels are left out of the gap.", "check_against_measurements": "This method missed its check: for six elements, differences between mean shifts were 0.32 V off, where 0.25 was allowed and predicting no change gives 0.44. That supports a large change's direction, and not its size. The other quantities are unchecked. Measured with Dy alone, in other stacks: about −0.25 V from a 1 nm cap, of which an unknown share reached the interface (Van Elshocht et al., Journal of Vacuum Science and Technology B 27, 209, 2009). No measured shift was compared for Sn.", "limits": "There is no silicon channel, gate metal or fixed charge, and the layer was put at the interface by hand. The potentials have no explicit long-range electrostatics. PET-MAD's energies favour large dipoles more than r²SCAN's do, so it probably exaggerates differences between layers. The slab's free faces can set its gap. The melt's height is fixed by an assumed volume for each oxide, which the added thickness mostly repeats.", "note": "This is one small glass. Its step scatters from glass to glass by 0.6 to 1.2 V, depending on the layer, so only the mean of many is a prediction. A state's shares are as our DFT code divides it among the atoms, and another division would give other shares.", "caution": "Some of these results are doubtful; see the notes after them.", "zero_of_the_shifts": "The blank only adds HfO₂ to HfO₂, which should shift nothing, yet its vacuum step lies 0.26 ± 0.05 V from that of the stack with no layer, for an unknown cause. So the zero of these shifts is unsure by about that much, and those from the blank were mostly more negative than the measured ones. This layer's mean shift is negative from the blank and positive from the stack with no layer, so the calculation doesn't show which way it moves a threshold.", "threshold_shift_of_all_cells_V": {"mean": -0.245, "standard_error": 0.073, "cells": 123, "mean_from_the_stack_with_no_layer": 0.01}, "r2SCAN": {"vacuum_step_hafnia_less_silica_eV": -0.859, "slab_gap_eV": 2.713, "highest_filled_state_shares": {"Si": 0.0, "O": 0.95, "Hf": 0.04, "Sn": 0.0, "Dy": 0.01}, "lowest_empty_state_shares": {"Si": 0.06, "O": 0.54, "Hf": 0.0, "Sn": 0.4, "Dy": 0.0}, "threshold_shift_V": -0.514, "largest_force_left_eV_per_angstrom": 1.233, "dopants": {"Dy": {"effective_coordination_number": 5.64, "oxygen_bond_angstrom": 2.287, "share_of_its_oxygens_on_Si": 0.33, "share_of_its_oxygens_on_Hf": 0.83}, "Sn": {"effective_coordination_number": 3.95, "oxygen_bond_angstrom": 1.964, "share_of_its_oxygens_on_Si": 0.5, "share_of_its_oxygens_on_Hf": 0.5}}, "Si_O_Si_bridges": 40, "oxygens_on_one_Si": 16, "O_O_bonds": 0}, "structure_from_the_learned_potentials": {"cell_angstrom": [10.5, 10.5, 29.0], "elements": "Si Si Si O Si O Si O O O O Si Si Si Si O O Si O Si Si O O Si O Si O O Si O O Si O Si O Si Si O Si Si Si O O O O O O O O Si O O O O Si O O O O O O O O O O O O O O O O O O Hf Hf O O O O O O O O O Hf O O O O O O O O Hf O O O Hf O Hf O O Hf O Hf Hf Hf O O O Hf O O Hf Hf O O Hf O O Hf Hf O O O Hf Hf O O Hf Hf O Hf O O O O Hf Hf O O Hf O O O O O O O Sn O O O Sn Dy Dy O O Dy Dy Dy O Dy O O", "tags": "101111000111011101011101101001101000010001110000010101001001000001010111211112112111222122212111221211221122222222112222112121111211212112121221111111111111111111111", "positions_angstrom": [[10.158, 6.738, 15.741], [4.583, 10.281, 6.08], [4.462, 7.097, 10.484], [8.958, 0.858, 9.732], [9.083, 10.084, 10.719], [8.432, 3.887, 10.044], [7.96, 3.932, 8.466], [3.571, 0.845, 5.322], [2.392, 4.998, 7.584], [1.757, 1.521, 12.374], [5.81, 6.765, 9.646], [8.874, 6.748, 11.942], [2.43, 1.911, 5.839], [3.046, 1.296, 11.41], [5.139, 2.824, 10.415], [2.979, 0.732, 9.861], [4.439, 0.126, 7.683], [0.728, 2.686, 13.001], [9.932, 1.533, 7.339], [8.846, 3.907, 11.624], [7.314, 6.962, 14.393], [4.357, 0.81, 15.104], [4.771, 2.489, 8.861], [0.186, 9.18, 12.917], [5.707, 4.251, 10.752], [3.667, 1.329, 8.485], [3.175, 6.536, 9.667], [2.744, 3.464, 5.411], [8.448, 7.494, 6.637], [9.687, 7.895, 12.701], [4.028, 0.266, 12.254], [3.612, 7.319, 6.367], [1.673, 8.619, 12.521], [7.721, 10.218, 5.899], [0.664, 5.128, 5.718], [2.115, 6.365, 8.416], [6.062, 6.389, 8.106], [6.1, 1.544, 10.835], [2.249, 4.91, 5.96], [8.604, 1.15, 8.192], [9.87, 1.815, 5.735], [2.215, 10.341, 16.248], [10.096, 9.019, 9.989], [8.76, 6.915, 10.333], [9.361, 3.34, 5.397], [0.924, 1.578, 5.27], [7.606, 2.42, 8.007], [9.434, 7.773, 7.915], [8.337, 8.736, 5.597], [9.927, 7.534, 9.384], [4.711, 6.505, 7.246], [3.713, 2.734, 11.215], [7.852, 10.403, 7.511], [7.556, 9.548, 11.076], [9.651, 4.77, 6.141], [9.295, 4.494, 7.714], [0.715, 6.555, 9.236], [6.132, 10.405, 5.554], [3.072, 6.178, 5.311], [7.562, 3.863, 12.587], [4.128, 8.732, 5.781], [7.008, 7.414, 7.331], [8.808, 6.131, 5.807], [6.715, 4.896, 8.095], [2.352, 7.602, 7.377], [0.39, 2.227, 14.537], [8.712, 0.802, 5.155], [4.526, 8.724, 10.606], [2.51, 1.845, 7.466], [6.97, 8.432, 14.871], [9.604, 5.316, 12.059], [9.915, 10.373, 12.069], [8.614, 1.608, 23.771], [1.271, 3.857, 15.607], [5.545, 10.403, 19.526], [7.305, 7.1, 17.823], [0.435, 2.697, 17.136], [8.584, 3.359, 21.817], [0.081, 5.294, 16.369], [9.986, 2.794, 11.972], [0.93, 8.594, 23.845], [5.144, 8.437, 20.195], [2.502, 1.891, 18.789], [5.581, 0.52, 17.523], [4.739, 5.097, 22.301], [8.618, 8.601, 23.781], [8.581, 10.348, 21.825], [6.352, 3.12, 15.788], [5.858, 3.35, 22.005], [3.368, 1.601, 23.783], [8.587, 6.859, 21.815], [4.701, 1.622, 20.275], [0.614, 6.853, 22.016], [3.903, 3.425, 19.558], [4.545, 3.868, 13.431], [4.465, 6.543, 17.514], [3.37, 8.592, 23.771], [7.328, 6.85, 23.397], [0.954, 7.125, 14.857], [9.994, 5.105, 22.302], [9.795, 8.019, 16.76], [1.669, 8.616, 20.107], [7.323, 3.354, 23.397], [3.335, 6.83, 21.823], [7.378, 7.472, 19.779], [1.846, 0.137, 19.925], [9.994, 8.6, 22.314], [3.329, 10.354, 21.826], [3.33, 3.341, 21.817], [3.368, 5.088, 23.777], [9.995, 1.602, 22.309], [0.928, 1.603, 23.839], [0.925, 5.102, 23.835], [7.326, 10.352, 23.405], [3.533, 0.914, 17.17], [5.169, 3.395, 18.068], [0.606, 3.352, 22.019], [2.079, 10.348, 23.414], [6.179, 8.598, 23.829], [0.608, 10.35, 22.031], [7.936, 3.762, 19.8], [3.004, 6.908, 16.263], [6.173, 5.101, 23.826], [2.984, 2.764, 16.149], [8.615, 5.109, 23.768], [0.719, 3.226, 19.036], [5.908, 4.991, 12.642], [7.023, 5.458, 19.768], [7.238, 1.854, 19.395], [2.078, 6.844, 23.408], [0.315, 8.297, 18.604], [0.547, 10.224, 18.353], [4.738, 1.602, 22.307], [9.334, 8.041, 19.855], [6.176, 1.607, 23.83], [0.368, 1.62, 20.248], [8.771, 6.47, 14.922], [4.746, 8.596, 22.304], [7.09, 2.008, 17.388], [5.854, 10.351, 22.02], [2.797, 5.248, 15.285], [2.078, 3.348, 23.406], [5.86, 6.846, 22.006], [7.194, 9.416, 19.001], [0.404, 9.87, 14.356], [7.99, 3.787, 17.779], [6.213, 5.817, 14.708], [4.512, 5.18, 20.251], [1.835, 7.209, 17.847], [5.688, 10.166, 11.147], [7.387, 6.74, 12.681], [8.399, 0.651, 16.647], [9.842, 4.444, 19.906], [4.63, 2.752, 14.976], [2.803, 9.888, 14.16], [6.29, 5.207, 17.174], [3.501, 7.904, 14.611], [3.571, 10.107, 18.805], [2.329, 6.446, 13.268], [7.588, 9.061, 16.846], [0.075, 0.63, 16.184], [4.41, 6.432, 11.978], [3.382, 6.954, 19.534], [2.218, 4.5, 19.102], [1.407, 4.124, 13.404]]}, "structure_after_r2SCAN": {"cell_angstrom": [10.5, 10.5, 29.0], "elements": "Si Si Si O Si O Si O O O O Si Si Si Si O O Si O Si Si O O Si O Si O O Si O O Si O Si O Si Si O Si Si Si O O O O O O O O Si O O O O Si O O O O O O O O O O O O O O O O O O Hf Hf O O O O O O O O O Hf O O O O O O O O Hf O O O Hf O Hf O O Hf O Hf Hf Hf O O O Hf O O Hf Hf O O Hf O O Hf Hf O O O Hf Hf O O Hf Hf O Hf O O O O Hf Hf O O Hf O O O O O O O Sn O O O Sn Dy Dy O O Dy Dy Dy O Dy O O", "tags": "101111000111011101011101101001101000010001110000010101001001000001010111211112112111222122212111221211221122222222112222112121111211212112121221111111111111111111111", "positions_angstrom": [[10.171, 6.403, 15.506], [4.583, 10.281, 6.08], [4.472, 7.035, 10.5], [8.98, 0.821, 9.722], [9.13, 10.056, 10.729], [8.467, 3.858, 10.026], [7.96, 3.932, 8.466], [3.571, 0.845, 5.322], [2.392, 4.998, 7.584], [1.772, 1.368, 12.311], [5.812, 6.751, 9.639], [8.882, 6.678, 11.914], [2.43, 1.911, 5.839], [3.082, 1.232, 11.386], [5.153, 2.767, 10.408], [2.993, 0.691, 9.837], [4.439, 0.126, 7.683], [0.754, 2.511, 12.961], [9.932, 1.533, 7.339], [8.904, 3.849, 11.601], [7.284, 6.79, 14.36], [4.727, 0.615, 15.08], [4.771, 2.489, 8.861], [0.254, 9.039, 12.851], [5.759, 4.185, 10.709], [3.667, 1.329, 8.485], [3.174, 6.519, 9.665], [2.744, 3.464, 5.411], [8.448, 7.494, 6.637], [9.579, 7.895, 12.662], [4.082, 0.226, 12.235], [3.612, 7.319, 6.367], [1.701, 8.443, 12.392], [7.721, 10.218, 5.899], [0.664, 5.128, 5.718], [2.115, 6.365, 8.416], [6.062, 6.389, 8.106], [6.112, 1.484, 10.793], [2.249, 4.91, 5.96], [8.604, 1.15, 8.192], [9.87, 1.815, 5.735], [2.456, 10.197, 16.093], [10.11, 8.977, 9.983], [8.752, 6.859, 10.307], [9.361, 3.34, 5.397], [0.924, 1.578, 5.27], [7.606, 2.42, 8.007], [9.434, 7.773, 7.915], [8.337, 8.736, 5.597], [9.921, 7.501, 9.381], [4.711, 6.505, 7.246], [3.721, 2.687, 11.195], [7.852, 10.403, 7.511], [7.602, 9.524, 11.091], [9.651, 4.77, 6.141], [9.295, 4.494, 7.714], [0.707, 6.526, 9.213], [6.132, 10.405, 5.554], [3.072, 6.178, 5.311], [7.625, 3.775, 12.565], [4.128, 8.732, 5.781], [7.008, 7.414, 7.331], [8.808, 6.131, 5.807], [6.715, 4.896, 8.095], [2.352, 7.602, 7.377], [0.425, 2.03, 14.491], [8.712, 0.802, 5.155], [4.545, 8.657, 10.685], [2.51, 1.845, 7.466], [7.059, 8.256, 14.886], [9.655, 5.266, 12.019], [10.0, 10.309, 12.063], [8.967, 0.901, 23.574], [1.419, 3.614, 15.525], [5.718, 9.641, 19.379], [7.86, 6.706, 17.647], [0.672, 2.415, 17.1], [8.937, 2.652, 21.62], [0.174, 5.054, 16.261], [10.023, 2.715, 11.927], [1.282, 7.887, 23.648], [5.209, 7.758, 20.006], [2.728, 1.341, 18.708], [6.013, -0.34, 17.375], [5.091, 4.39, 22.104], [8.97, 7.894, 23.584], [8.934, 9.641, 21.628], [6.652, 2.943, 15.684], [6.211, 2.643, 21.808], [3.721, 0.894, 23.586], [8.94, 6.152, 21.618], [5.008, 0.905, 20.095], [0.967, 6.146, 21.818], [4.199, 2.71, 19.422], [4.717, 3.58, 13.414], [5.004, 5.815, 17.448], [3.722, 7.885, 23.574], [7.681, 6.143, 23.2], [0.691, 6.717, 14.323], [10.347, 4.398, 22.105], [10.056, 7.723, 16.515], [2.016, 7.958, 19.824], [7.675, 2.647, 23.2], [3.688, 6.123, 21.626], [7.944, 6.853, 19.63], [2.101, -0.518, 19.709], [10.347, 7.893, 22.117], [3.681, 9.646, 21.629], [3.682, 2.634, 21.62], [3.72, 4.381, 23.58], [10.348, 0.895, 22.112], [1.28, 0.896, 23.642], [1.278, 4.395, 23.638], [7.678, 9.645, 23.208], [3.951, 0.534, 17.057], [5.146, 2.2, 17.674], [0.959, 2.645, 21.822], [2.432, 9.641, 23.217], [6.532, 7.891, 23.632], [0.96, 9.642, 21.834], [8.268, 3.197, 19.64], [3.763, 6.517, 16.092], [6.526, 4.394, 23.629], [3.086, 2.509, 16.003], [8.968, 4.402, 23.571], [1.057, 2.662, 19.01], [5.931, 4.834, 12.61], [7.38, 4.912, 19.43], [7.479, 1.394, 19.206], [2.43, 6.137, 23.211], [0.75, 7.676, 18.249], [0.826, 9.622, 18.155], [5.09, 0.895, 22.11], [9.872, 7.301, 19.603], [6.528, 0.9, 23.633], [0.584, 0.949, 20.06], [8.617, 6.079, 14.991], [5.098, 7.889, 22.107], [7.226, 1.548, 17.236], [6.206, 9.644, 21.823], [2.918, 5.056, 15.135], [2.431, 2.641, 23.209], [6.213, 6.139, 21.809], [7.516, 8.782, 19.153], [0.583, 9.679, 14.292], [8.316, 3.215, 17.634], [6.076, 5.743, 14.674], [4.968, 4.403, 20.035], [2.398, 6.747, 17.462], [5.734, 10.116, 11.149], [7.398, 6.594, 12.666], [8.658, 0.271, 16.563], [10.176, 3.91, 19.837], [4.83, 2.602, 15.059], [2.926, 9.699, 14.05], [6.975, 4.892, 16.956], [3.576, 7.704, 14.464], [3.808, 9.578, 18.523], [2.328, 6.226, 13.16], [7.814, 8.784, 16.858], [0.337, 0.354, 16.142], [4.462, 6.276, 11.94], [3.681, 6.14, 19.374], [2.571, 3.964, 19.118], [1.494, 3.912, 13.349]]}, "notes_on_the_results": {"known_limit": "Where our DFT code holds a lanthanide's 4f shell in the core, it uses pslibrary's PAW files with an added f projector. That projector was set by agreement with VASP, so a repeat in VASP isn't wholly independent. "}, "run_times": ["melt and quench of 2 cells with the learned potential PET-MAD, 64 runs (165 atoms): 2,145 to 5,283 s each on 4 vCPUs (AMD EPYC, Intel Xeon).", "r²SCAN relaxation in our DFT code, 126 runs (165 atoms): 118 to 1,327 s each on 16 vCPUs (AMD EPYC, Intel Xeon).", "HSE06 single point in our DFT code, 4 runs (165 atoms): 868 to 1,175 s each on 16 vCPUs (AMD EPYC, Intel Xeon)."]}